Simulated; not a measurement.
{"formula": "CeEuAl3O7", "space_group": "Cmm2", "property": "Mössbauer parameters", "of": {"nucleus": "151Eu"}, "method": {"name": "r²SCAN", "program": "dft", "known_error": "In our tests its isomer shifts missed 26 measured ones by 1.3 mm/s on average, of a range of 14."}, "notes": ["The parameters are for atoms at rest. Velocities are for the γ ray of 21.54 keV. They are calculated without the U, on the structure and in the magnetic order that r²SCAN+U gave. The coupling is eQVzz, for the ground level's tabulated quadrupole moment Q of +903 mb (Stone, IAEA, INDC(NDS)-0833, 2021).", "The isomer shift is against EuF₃, from the density at the nucleus by a straight line that is fitted to the measured shifts of 26 sites. It spreads the shifts of Eu(II) about half as widely again as they are measured. For Eu(III) it has held only in oxides and a fluoride. Beside Cl and Br, r²SCAN left that ion partly divalent, and its shift 4 mm/s too low. We haven't compared this nucleus's calculated couplings with measured ones.", "Spin–orbit coupling is left out, which can move the gradients at and beside Ce and Eu. In our tests it moved some heavy elements' by next to nothing, and Bi's in Bi₂Se₃ by over half.", "The gradients are those of the magnetic state, whose order, uneven filling of the orbitals or slight distortion can give a site a gradient or an asymmetry that the structure's symmetry forbids.", "The remaining notes are on the crystal's structure and ground state.", "r²SCAN can make the volume of a compound of divalent Eu 5% too small.", "r²SCAN puts europium's filled 4f states too high, so the real gap may be much wider than r²SCAN's.", "r²SCAN+U can choose the wrong magnetic order, or give one to a crystal that really has none."], "caution": "The crystal's structure or ground state is in some doubt; see the notes after the results.", "values": {"sites": {"Eu": {"isomer_shift_mm_per_s": -12.9, "quadrupole_coupling_mm_per_s": -18.7, "Vzz_1e21_V_per_m2": -14.9, "asymmetry": 0.05, "Vzz_axis": "at 26° to its shortest bond (to O)"}}}, "structure": {"cell": {"a": 11.076, "b": 11.157, "c": 5.209}, "sites": [["Ce", "4e", 0, 0.164, 0], ["Eu", "4d", 0.339, 0, 0.0186], ["Al", "4c", 0.25, 0.25, 0.5095], ["Al", "4d", 0.1431, 0, 0.4713], ["Al", "4e", 0, 0.3564, 0.5471], ["O", "2a", 0, 0, 0.3269], ["O", "2b", 0, 0.5, 0.6729], ["O", "4d", 0.134, 0, 0.8044], ["O", "4e", 0, 0.3504, 0.215], ["O", "8f", 0.1237, 0.2859, 0.7016], ["O", "8f", 0.2091, 0.1257, 0.3216]], "relaxed_in": "r²SCAN+U (U = 1 eV on Ce)", "starting_structure": "a guess, made by putting other elements into another crystal's structure, and relaxing or resizing it with learned potentials"}, "ground_state": {"method": "r²SCAN+U", "program": "dft", "energy_above_hull_meV_per_atom": 0, "magnetic_order": "ferromagnetic", "kind_of_order_is_decided_in_this_method": false}, "notes_on_the_results": {"notes": ["No hyperfine field is given, since in our tests at Eu and Gd its contact part was 3 to 8 times the whole measured field.", "The remaining notes are on the crystal's structure and ground state.", "The magnetic order is undecided, since the lowest states are too close to rank with confidence.", "The electrons with a U may settle in several states, and this is the lowest that a search found in this cell."]}, "run_times": {"this_property": ["r²SCAN single point (24 atoms, 24 k-points, spin-polarised): 11 min on 4 vCPUs (Intel Xeon).", "r²SCAN single point (24 atoms, 300 k-points, spin-polarised): 6.6 min on 16 vCPUs (Intel Xeon).", "r²SCAN single point with electric field gradients, 2 runs (24 atoms, spin-polarised): 6.5 min (300 k-points) and 10 min (576 k-points) on 16 vCPUs (Intel Xeon).", "Together these used 6.9 vCPU-hours."]}}